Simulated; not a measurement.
{"interface": "Ru(0001) under a silica sheet that faces it with 4 metal-bound oxygens", "series": ["Ru(0001) under sheets of methylated silica", "Metals under a silica sheet that faces them with 4 metal-bound oxygens"], "model": "One (111) layer of cristobalite, Si8O12 in a cell, with four methyl groups on its far side, stands for a low-k film. It takes the lattice of a slab of four metal layers, of which two are held. A real film is amorphous, porous and thicker, and a deposited metal can react with it.", "method": "Plane-wave PAW calculations in the DFT code, at 0 K and with no zero-point energy, in a cell 30 Å high with a dipole correction, and a smooth cutoff centred on 570 eV. The structures were relaxed in r²SCAN+rVV10, with 3×3 k-points and 0.25 eV of Gaussian smearing. The values are single points on those, at that lattice. The functionals have 4×4 or 5×5 k-points and 0.2 eV of Gaussian smearing, extrapolated to none, and a search for lower electronic states. The RPA is on PBEsol's orbitals, without spin, on 3×3 k-points with 0.1 eV of Fermi–Dirac smearing and a screening cutoff of 200 eV. H2 has a box of its own, about 11 Å wide, and in the RPA only Γ, with fixed occupations.", "search": "The learned potential PET-MAD and D3 relaxed 96 random starts of the sheet on the metal, and 48 of the free one. r²SCAN+rVV10 then relaxed 5 and 3 of the low forms in which the sheet stayed whole, and the lowest of each counts. No reaction of the groups was searched for.", "known_errors": "With 2×2 k-points, or a screening cutoff of 150 eV, the RPA's values moved by up to 0.014 J/m² (4%) in three cases on Ru, and by up to 0.026 (14%) in two on Cu. Finer runs than ours didn't finish. With a methylated sheet raised by 4.5 Å, on Ru and on Cu, it gave within 0.003 J/m² of zero. In five cases another random search moved r²SCAN+rVV10's value by under 1% in four, and by 0.04 J/m² (14%) in one. One sheet lacks the dispersion of a thicker film's deeper layers, so its works are probably low.", "lab_check": "This sort has had no lab check, as a brief search found no measured work of adhesion on a low-k film. The nearest value that we have, compared after ours were known, is 0.8 J/m² for solid Cu on SiO2 at 500 °C (Furuya 1995, doi:10.1063/1.360604, from its abstract). For Cu under the hydroxylated sheet the RPA is 82% below that, and r²SCAN+rVV10 63%, though that silica's surface groups are unknown to us.", "doubts": ["Some of these results are doubtful; see the notes after them."], "result": {"quantity": "the energy gained when the hydroxylated sheet binds to the metal and releases H2, in J/m²", "about": "It's against the bare metal and the free sheet with all its hydroxyls, each relaxed on that lattice, with the lost hydrogen as H2. So it's a reaction's energy, and not the work of breaking the bonds.", "values": {"r²SCAN+rVV10": 0.621, "r²SCAN": 0.328, "rev-vdW-DF2": 0.465, "RPBE+D4": 0.62, "RPA": 0.384}}, "r²SCAN+rVV10": {"area_A2": 81.9, "shortest_distance_to_the_metal_A": {"O": 2.19, "Si": 3.34}, "work_function_eV": {"bare": 5.14, "covered, which includes the sheet's own dipole": 3.59}, "free_sheets_vacuum_level_on_its_far_side_less_its_near_sides_eV": -1.22, "bader_charge_of_the_sheet_e": -2.44}, "structure": {"about": "Relaxed in r²SCAN+rVV10, in Å.", "cell": [[9.439, 2.336, 0.0], [-6.742, 7.007, 0.0], [0.0, 0.0, 30.0]], "atoms": ["Ru -1.348 -0.778 7.500", "Ru -2.697 0.000 9.626", "Ru -1.356 -0.771 11.749", "Ru -2.699 -0.001 13.797", "Ru -2.697 1.557 7.500", "Ru -4.045 2.336 9.626", "Ru -2.699 1.548 11.750", "Ru -4.020 2.346 13.795", "Ru -4.045 3.893 7.500", "Ru -5.394 4.671 9.626", "Ru -4.049 3.898 11.758", "Ru -5.428 4.701 13.809", "Ru -5.394 6.228 7.500", "Ru -6.742 7.007 9.626", "Ru -5.386 6.230 11.763", "Ru -6.746 6.979 13.798", "Ru 0.000 1.557 7.500", "Ru -1.348 2.336 9.626", "Ru 0.003 1.555 11.787", "Ru -1.393 2.335 13.799", "Ru -1.348 3.893 7.500", "Ru -2.697 4.671 9.626", "Ru -1.345 3.905 11.758", "Ru -2.709 4.622 13.812", "Ru -2.697 6.228 7.500", "Ru -4.045 7.007 9.626", "Ru -2.699 6.222 11.757", "Ru -4.002 7.016 13.813", "Ru 2.697 1.557 7.500", "Ru 1.348 2.336 9.626", "Ru 2.684 1.553 11.756", "Ru 1.340 2.374 13.804", "Ru 1.348 3.893 7.500", "Ru 0.000 4.671 9.626", "Ru 1.349 3.893 11.733", "Ru 0.038 4.661 13.811", "Ru 0.000 6.228 7.500", "Ru -1.348 7.007 9.626", "Ru -0.006 6.224 11.784", "Ru -1.369 7.023 13.795", "Ru 5.394 1.557 7.500", "Ru 4.045 2.336 9.626", "Ru 5.403 1.558 11.747", "Ru 4.067 2.292 13.788", "Ru 4.045 3.893 7.500", "Ru 2.697 4.671 9.626", "Ru 4.046 3.899 11.784", "Ru 2.672 4.644 13.807", "Ru 2.697 6.228 7.500", "Ru 1.348 7.007 9.626", "Ru 2.705 6.219 11.754", "Ru 1.372 7.049 13.793", "Si 6.254 5.559 16.991", "Si 6.799 2.708 17.950", "O 6.875 4.322 17.834", "O 4.639 5.537 17.065", "O 6.770 6.924 17.685", "O 6.710 5.482 15.436", "C 6.632 2.198 19.715", "H 6.828 1.129 19.815", "H 7.338 2.731 20.355", "H 5.624 2.389 20.089", "Si 9.355 1.074 17.002", "Si 10.133 -1.567 18.097", "O 9.122 -0.321 17.798", "O 8.145 2.085 17.312", "O 10.746 1.719 17.523", "O 9.439 0.790 15.409", "C 10.713 -1.532 19.844", "H 11.372 -2.375 20.060", "H 11.274 -0.613 20.031", "H 9.874 -1.568 20.542", "Si 1.259 3.569 16.996", "Si 1.825 0.807 18.106", "O 1.177 1.968 17.171", "O -0.066 4.232 17.610", "O 2.567 4.072 17.806", "O 1.363 3.915 15.412", "C 1.324 1.039 19.864", "H 1.709 1.987 20.248", "H 0.236 1.059 19.948", "H 1.702 0.236 20.500", "Si 4.654 0.864 16.941", "Si 5.509 -1.772 18.090", "O 5.660 -0.356 17.305", "O 3.446 0.851 18.022", "O 5.507 2.234 17.077", "O 4.068 0.770 15.435", "C 5.594 -1.546 19.917", "H 5.395 -2.495 20.421", "H 6.584 -1.203 20.225", "H 4.857 -0.816 20.257"]}, "notes_on_the_results": {"doubts": ["In RPBE+D4 the DFT code warned of dispersion_reference_change.", "In RPA the DFT code warned of large_rpa_mesh_correction."]}, "run_times": ["r²SCAN+rVV10 relaxation of a bulk crystal, in the DFT code (2 atoms): 13 s on 8 vCPUs (AMD EPYC).", "r²SCAN+rVV10 relaxation, in the DFT code, 10 runs (2 to 92 atoms): 8 to 19 s each on one H200.", "relaxations with the learned potential PET-MAD and D3, and not DFT, 2 runs (44 to 92 atoms): 244 to 554 s each on 16 vCPUs (AMD EPYC).", "r²SCAN+rVV10 single point, in the DFT code, 5 runs (2 to 92 atoms): 8 to 51 s each on one H200.", "r²SCAN single point, in the DFT code, 4 runs (2 to 92 atoms): 9 to 45 s each on one H200.", "rev-vdW-DF2 single point, in the DFT code, 4 runs (2 to 92 atoms): 10 to 26 s each on one H200.", "RPBE+D4 single point, in the DFT code, 3 runs (2 to 92 atoms): 10 to 28 s each on one H200.", "RPBE+D4 single point, in the DFT code (44 atoms): 11 s on one H100.", "RPA@PBEsol single point, in the DFT code, 4 runs (2 to 92 atoms): 9 to 444 s each on one H200."]}